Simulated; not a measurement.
{"formula": "Y8BiAs3Te4", "space_group": "R-3m", "property": "plasma frequency and Fermi velocity", "method": {"name": "r²SCAN+rVV10", "program": "The DFT code and BoltzTraP2 26.3.1", "known_error": "In our tests on 28 metals, its plasma frequencies missed the measured ones by 13% in the median and were mostly too high, most of all in the magnets Fe and FeSn, at 1.7 and 2.6 times the measured."}, "notes": ["BoltzTraP2 interpolated the bands from 3009 irreducible k-points. The sums over the Fermi surface are at 300 K, without spin–orbit coupling. The plasma frequency is Drude's, unscreened. All electrons are taken to have one mean free path λ, which isn't calculated. Correlations that make electrons heavier are left out."], "structure": {"cell": {"a": 8.492, "c": 21.184}, "sites": [["Y", "6c", 0, 0, 0.2611], ["Y", "18h", 0.1589, 0.8411, 0.5916], ["Bi", "3a", 0, 0, 0], ["As", "9e", 0.5, 0, 0], ["Te", "3b", 0, 0, 0.5], ["Te", "9d", 0.5, 0, 0.5]], "relaxed_in": "r²SCAN+rVV10", "starting_structure": "a calculated one from the Alexandria database"}, "values": {"plasma_frequency_eV": 3.29, "rms_fermi_velocity_1e5_m_per_s": 5.8, "resistivity_times_mean_free_path_1e-16_ohm_m2": 27.6, "lowest_plasma_frequency_eV": 2.77, "highest_plasma_frequency_eV": 3.52, "resistivity_times_mean_free_path_along_best_axis_1e-16_ohm_m2": 24.2, "resistivity_times_mean_free_path_along_worst_axis_1e-16_ohm_m2": 38.4}, "ground_state": {"method": "r²SCAN+rVV10", "program": "dft", "energy_above_hull_meV_per_atom": 27, "magnetic_order": "none"}, "notes_on_the_results": {"notes": ["The plasma frequency is 3.52 eV in the ab plane and 2.77 along c, with a root mean square of 3.29. On their own k-mesh, these sums have 0.34 states per eV and atom at the Fermi level.", "The resistivity times λ is 24.2 × 10⁻¹⁶ Ω m² in the ab plane and 38.4 along c, with a harmonic mean of 27.6."]}, "run_times": {"this_property": ["r²SCAN+rVV10 single point with band energies, 13 runs (16 atoms, 5×5×5 k-mesh): from 17 s (bands at 32 k-points) to 1.9 min (bands at 1,003 k-points) on 16 vCPUs, summing to 12 min.", "BoltzTraP2, band interpolation and Boltzmann transport, 6 runs (16 atoms, 6 bands): from 3 s (32 irreducible k-points) to 54 s (3,009 irreducible k-points) on 4 vCPUs (Intel Xeon), summing to 75 s.", "Together these used 3.2 vCPU-hours."]}}